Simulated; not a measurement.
{"formula": "TbTi2Ga4", "space_group": "I4/mmm", "property": "magnetic moments under pressure", "method": {"name": "r²SCAN, from cells of slightly less and more volume with the shape and atoms relaxed, at 0 K", "program": "our DFT code", "known_error": "In our tests of r²SCAN on three strongly magnetic metals, the net moment's fall with pressure was within 12% of the measured one in two of them, but three times too small in YFe₂, and in 29 crystals whose d ln m/d ln V was 1 or more, another meta-GGA found no magnetic order in half, and typically differed by a factor of two in the rest; none of those tests used our PAW files with 4f in the core."}, "notes": ["Those differ slightly, which adds to the error of any difference between the runs, and can by itself fail a check.", "The remaining notes are on the crystal's structure and ground state.", "Tb is calculated as trivalent, with its 4f electrons held in the core, so their moment and levels are left out. Its PAW file is pslibrary's, regenerated with an added f projector that was set by agreement with VASP.", "r²SCAN can give a metal moments that are too large, or that the real one lacks, and can choose the wrong order."], "values": {"log_moment_slope_with_log_volume": 1.17, "hydrostatic_bulk_modulus_GPa": 101}, "structure": {"cell": {"a": 6.684, "c": 5.547}, "sites": [["Tb", "2a", 0, 0, 0], ["Ti", "4d", 0, 0.5, 0.25], ["Ga", "8h", 0.3059, 0.3059, 0]], "relaxed_in": "r²SCAN", "starting_structure": "a calculated one from the Materials Project"}, "ground_state": {"method": "r²SCAN", "program": "our DFT code", "energy_above_hull_meV_per_atom": 26, "magnetic_order_without_4f_moments": "antiferromagnetic"}, "notes_on_the_results": {"notes": ["With 2% less and more volume (steps of 0.02 in ln V), and the shape and atoms relaxed, in the same magnetic order, the pressure changes by +2.12 and −1.94 GPa, which is a bulk modulus of 101 GPa. Each 1% of volume changes a by 0.29% and c by 0.42%.", "The integral of the spin density's size, which is 0.33 μB per atom, changes by −2.27% when squeezed and by +2.41% when stretched, so d ln m/d ln V is 1.17."]}, "run_times": {"this_property": ["Our DFT code, r²SCAN relaxation in a fixed cell, 4 runs (14 atoms, 360 k-points, spin-polarised): from 26 s (1 step) to 37 s (2 steps) on 16 vCPUs (AMD EPYC), summing to 2.0 min.", "Our DFT code, r²SCAN relaxation in a fixed cell (14 atoms, 360 k-points, spin-polarised, 2 steps): 73 s on 16 vCPUs (AMD EPYC).", "Together these used 52 vCPU-minutes."]}}